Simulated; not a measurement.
{"what": "Modifying a surface, as before an etch: added H, on diamond(111), with one H on each top C atom", "coverage": "4 H atoms in the cell, which is 4.6 per nm², or 1/4 for each (1×1) cell of the unreconstructed face", "series": "The coverage changes, through 2, 4, 6, 8 and 12 in the cell.", "method": "Plane-wave PAW DFT in our DFT code, with a smooth cutoff centred on 570 eV, a Γ-centred 3×3 mesh, a dipole correction, and Gaussian smearing of 0.02 eV, extrapolated to zero. Slabs and gases were relaxed in r²SCAN+rVV10. RPBE, rev-vdW-DF2 and HSE06 are single points on the r²SCAN+rVV10 structures and lattice, and of those only rev-vdW-DF2 has dispersion. The cell keeps the untreated lattice, so a modified layer can be strained. Energies have no zero-point, thermal or spin–orbit terms, and none is a barrier. Each slab's energy had a search for lower electronic states, spin-polarised ones included (a lighter one in HSE06). Each gas is the lowest of a few shapes, in each functional's own lowest spin, which needn't be the measured ground state.", "starting_surface": "C₉₆H₃₂, over 87.7 Å². The slab was cut from the bulk crystal, with 3 bilayers and an H-capped back. The lowest bilayer and its H are held.", "search": "Basin hopping with short anneals, on the learned potentials PET-MAD-XS and PET-MAD-S (1.6), which have no spin, tried 6,854 structures, with the added atoms on the surface, in its bonds and beneath it. From the lowest, 200 more were tried on another learned potential. The lowest structures at a neighbouring coverage (after a further search) were also tried here, first on a learned potential. The surface's own atoms could move, but none was added or lost. A structure didn't count if a molecule had come off (but for a hydride that hydrogen bonds hold), if two like added atoms had bonded, if one lay among the held atoms, or if it stood over 6 Å above the starting top. DFT calculated 10 of them and relaxed 1, with PET-MAD-S choosing the optimiser's steps. DFT ranked them without spin, apart from the few that had a search for lower states, and then tried 8 of the others again with spin. The lowest in this cell needn't be the real surface's form, nor one that it can reach.", "known_errors": "This kind's check against measurements passed for structures, and missed for energies and levels. In r²SCAN+rVV10, 25 bond lengths of adatoms on metals, Si and Ge were off by a mean 1.3% (0.03 Å), and the commonest site was right in all 30 layers, though for I on Ni(100) the lowest structure was a rebuilt one, and not the measured overlayer. It overbound H, O, Cl and I on metals by a mean 12% of the bond to the free atom (0.41 eV in 14 cases, against a mark of 8%), and by 28% in the four with a halogen. On those 14, rev-vdW-DF2 erred by 12% and RPBE by 5%. They take the lowest calculated coverage, which can be below the measured one. In r²SCAN+rVV10, eight changes of a work function, ionisation energy or electron affinity were off by a mean 38% (0.51 eV, against a mark of 25%), and 11 of 12 measured signs were right. The largest error was 87% (2.6 eV), for O on diamond, where the search found a rebuilt layer that the real surface needn't have. No binding energy was checked on a semiconductor. Against nine measured enthalpies of reactions among main-group gases, the bare electronic energies were off by a mean 2% (0.16 eV) in r²SCAN+rVV10, 8% in RPBE, 5% in rev-vdW-DF2 and 2% in HSE06. Against four of tungsten's fluorides, which also lack spin–orbit coupling, r²SCAN+rVV10 overbound by a mean 7% (0.9 eV). Removal energies haven't been checked against measurements, and aren't etch rates. They can jump by several eV between coverages, with how well the hole heals. Of about 1,600 whose remaining atoms another calculation also reached, a fifth were over 10% lower with the rest in its lowest known form. RPBE's removal energies can be far below the others'. In one test each on Si, TiN and HfO₂, relaxing the slabs in RPBE at its own volume raised them by 1, 5 and 19% (up to 0.65 eV), which closed under a fifth of that difference. A second search, twice as hard and from another seed, ended over 0.05 eV a cell above or below the first in 3 of 78 plain overlayers, and in 33 of 76 rebuilt layers. Those 33 differed by a median 3% of the mean reaction energy (0.04 eV), and four by over 10%. On the same structures and one k-point, VASP differed from our DFT code by a mean 0.7% in both 173 reaction energies (0.01 eV) and 100 removal energies (0.03 eV). Lower structures can still have been missed. A rebuilt layer's shift of levels depends on the structure that its search ended in, which all the methods share. In 76 such layers a second search moved it by a mean 22% (0.24 eV) in r²SCAN+rVV10, and by up to 2 eV, with a change of sign. It moved 78 plain overlayers' shifts by a mean 4%, and seven of those by 0.05 to 0.5 eV.", "lowest_structure_in_r²SCAN+rVV10": "Back bonds broken in the cell: 3. Added atoms that lie beneath a neighbour: 0. Atoms other than H, N, O, S and halogens that lie over 1.2 Å from the starting places that they best match: 1 C (up to 2.6 Å; 1 lifted by over 1.5 Å, and at most 2.1).", "reaction_energies_eV (negative is downhill)": [{"reaction": "1/2 H₂(g) → H(surface)", "mean_from_the_starting_surface": {"r²SCAN+rVV10": 0.79, "RPBE": 0.92, "rev-vdW-DF2": 0.84, "HSE06": 0.83}, "methods_on_its_sign": "they agree", "mean_from_2_to_4_in_the_cell": {"r²SCAN+rVV10": 0.48, "RPBE": 0.68, "rev-vdW-DF2": 0.57, "HSE06": 0.52}}, {"reaction": "H(g) → H(surface)", "mean_from_the_starting_surface": {"r²SCAN+rVV10": -1.55, "RPBE": -1.37, "rev-vdW-DF2": -1.59, "HSE06": -1.43}, "methods_on_its_sign": "they agree"}], "taking_off_an_atom": {"about": "The energy to take one atom of the surface into the gas, alone or with ligands from within 5 Å. PET-MAD-S ranked up to 12 unlike atoms that have enough within that reach, mostly with only their own and the nearest others, and DFT relaxed what the easiest of those left behind. That had no further search, so each value is an upper bound on its reaction's energy in this cell. A lone atom was taken from a modified site. Bonds and moves are net changes, since a like atom can drop into the hole. Only these products were tried.", "from_this_surface": [{"leaves_as": "CH₂(g)", "its_unpaired_electrons_in_r²SCAN+rVV10": 2, "energy_eV": {"r²SCAN+rVV10": 5.7, "RPBE": 4.81, "rev-vdW-DF2": 5.75, "HSE06": 5.95}, "methods_on_the_sign": "they agree", "bonds_cut": {"C–C": 2}, "its_ligands": "It had 2 of its 2 ligands already.", "atoms_tried": 12, "largest_move_of_the_rest_Å": 0.25, "with_the_rest_in_its_lowest_known_form": {"about": "Another calculation reached a lower structure of the remaining atoms, by taking CF₂ off the surface with added HF (2 in the cell). Getting there from this one may take several hops, which weren't calculated.", "energy_eV": {"r²SCAN+rVV10": 5.14, "RPBE": 4.81, "rev-vdW-DF2": 5.58, "HSE06": 5.34}}}, {"leaves_as": "CH₄(g)", "its_unpaired_electrons_in_r²SCAN+rVV10": 0, "energy_eV": {"r²SCAN+rVV10": 2.85, "RPBE": 1.39, "rev-vdW-DF2": 2.5, "HSE06": 2.9}, "methods_on_the_sign": "they agree", "bonds_cut": {"C–C": 2, "C–H": 2}, "net_bonds_gained_by_the_rest": {"C–C": 1}, "its_ligands": "It had 2 of its 4 ligands, and took 2 from other atoms.", "atoms_tried": 12, "largest_move_of_the_rest_Å": 0.78, "with_the_rest_in_its_lowest_known_form": {"about": "Another calculation reached a lower structure of the remaining atoms, by taking CO₂ off the surface with added O (2 in the cell). Getting there from this one may take several hops, which weren't calculated.", "energy_eV": {"r²SCAN+rVV10": -0.45, "RPBE": -1.21, "rev-vdW-DF2": -0.37, "HSE06": -0.58}}}], "from_the_starting_surface": [{"leaves_as": "CH(g)", "its_unpaired_electrons_in_r²SCAN+rVV10": 1, "energy_eV": {"r²SCAN+rVV10": 11.48, "RPBE": 10.68, "rev-vdW-DF2": 11.51, "HSE06": 11.79}, "methods_on_the_sign": "they agree", "bonds_cut": {"C–C": 3}, "its_ligands": "It had 1 of its 1 ligand already.", "atoms_tried": 2, "largest_move_of_the_rest_Å": 0.11}]}, "the_modified_layer": {"about": "All in r²SCAN+rVV10, as means over each group. For the surface's own atoms, two numbers are the values before and after the modification. Bonds are judged by distance. A back bond joins two of the starting surface's atoms, other than H and terminal groups, and counts as broken once it's 25% longer or another atom has gone into it. ICOHP (more negative for a stronger covalent bond, and not a bond energy) and the bond order ICOBI come from our DFT code's own, still provisional projection, and compare only between bonds of the same elements. Bader's charges are left out where their basins are in doubt. Löwdin's depend on the projection, and show only trends.", "added_atoms": [{"atoms": "4 H, bonded to 1 C", "height_over_those_Å": 0.5, "Bader_charge_e": 0.0, "Löwdin_charge_e": 0.17, "H–C": {"length_Å": 1.061, "ICOHP_eV": -9.84, "ICOBI": 0.9}}], "lowest_and_highest_added_atom_over_the_starting_top_Å": [-2.14, 1.03], "mean_distance_to_the_nearest_like_added_atom_Å": {"H": 1.64}, "the_surface's_atoms": [{"atoms": "3 C, bonded to 1 H of the added atoms", "rise_Å": 0.13, "Bader_charge_e": [0.01, 0.03], "change_of_Löwdin_charge_e": -0.14, "back_bonds_an_atom": {"before": 3.3, "kept": 2.3, "broken": 1.0}, "kept_back_bonds": {"to": "C", "length_Å": [1.535, 1.517], "ICOHP_eV": [-10.73, -11.0], "ICOBI": [0.959, 0.972]}}, {"atoms": "1 lifted C, bonded to 1 H of the added atoms", "rise_Å": 2.06, "Bader_charge_e": [0.02, -0.06], "change_of_Löwdin_charge_e": -0.42, "back_bonds_an_atom": {"before": 4.0, "kept": 1.0, "broken": 3.0}, "kept_back_bonds": {"to": "C", "length_Å": [1.532, 1.338], "ICOHP_eV": [-10.78, -17.37], "ICOBI": [0.967, 1.825]}}], "broken_back_bonds_in_the_cell": 3}, "levels_eV": {"about": "The edges are the highest filled and lowest empty levels on the mesh, from the vacuum over the top face. The whole slab's are often states of its untreated back, so the upper half's take only levels with a third or more of their weight above about the starting slab's middle, and can jump by 1 eV or more as a level crosses that share. They are a thin slab's, which may be surface states, and aren't the bulk's ionisation energy or electron affinity.", "edges": {"r²SCAN+rVV10": {"before": {"whole_slab": [-3.81, -0.7], "upper_half": [-3.81, -0.7]}, "after": {"whole_slab": [-3.86, -0.85], "upper_half": [-3.86, -0.85]}}, "HSE06": {"before": {"whole_slab": [-4.24, -0.72], "upper_half": [-4.24, -0.72]}, "after": {"whole_slab": [-4.29, -0.74], "upper_half": [-4.29, -0.74]}}}, "rise_of_the_vacuum_level_over_the_held_atoms'_potential": {"r²SCAN+rVV10": 0.02, "RPBE": 0.02, "rev-vdW-DF2": 0.0, "HSE06": 0.02}}, "other_structures": {"others_that_r²SCAN+rVV10_relaxed_to_within_0.01_to_0.2_eV_a_cell": 0}, "structure": {"about": "Relaxed in r²SCAN+rVV10, in Cartesian Å, and without its 48 deepest atoms.", "cell": [[10.062, 0.0, 0.0], [-5.031, 8.714, 0.0], [0.0, 0.0, 26.0]], "added": ["H 4.12 2.83 9.83", "H 4.39 1.18 8.11", "H 5.67 1.19 8.10", "H 5.03 1.48 6.67"], "others": ["H 5.95 2.83 9.83", "C 5.03 2.96 9.27", "H 6.88 0.40 8.95", "H 3.18 0.40 8.95", "H 0.00 7.25 8.83", "H 2.44 2.91 8.82", "H 7.62 2.91 8.82", "H 5.03 7.26 8.80", "H 1.27 5.09 8.80", "H -1.27 5.09 8.80", "H 0.00 2.89 8.79", "H 3.73 5.13 8.79", "H 6.33 5.13 8.79", "H 2.54 7.19 8.79", "H -2.54 7.19 8.79", "H 8.88 0.74 8.78", "H 1.18 0.74 8.78", "C 5.03 3.22 7.96", "C 3.53 0.61 7.92", "C 6.53 0.61 7.92", "C 0.00 7.27 7.73", "C 2.50 2.90 7.72", "C 7.57 2.90 7.72", "C 5.03 7.26 7.69", "C 3.75 5.11 7.69", "C 6.31 5.11 7.69", "C 1.26 5.08 7.69", "C -1.26 5.08 7.69", "C 0.00 2.90 7.69", "C 2.53 7.23 7.69", "C -2.53 7.23 7.69", "C 8.85 0.73 7.68", "C 1.21 0.73 7.68", "C 3.76 3.64 7.26", "C 6.30 3.64 7.26", "C -1.28 7.98 7.25", "C 1.28 7.98 7.25", "C 2.47 1.44 7.24", "C 7.59 1.44 7.24", "C 0.00 5.81 7.22", "C 5.03 5.81 7.21", "C -1.25 3.63 7.21", "C 1.25 3.63 7.21", "C -3.78 7.98 7.21", "C 3.78 7.98 7.21", "C 2.51 5.81 7.19", "C -2.51 5.81 7.19", "C 0.00 1.45 7.18", "C 3.78 3.62 5.69", "C 6.28 3.62 5.69", "C -1.26 8.00 5.69", "C 1.26 8.00 5.69", "C 2.52 1.45 5.68", "C 7.54 1.45 5.68", "C 0.00 5.81 5.67", "C 1.26 3.63 5.67", "C -1.26 3.63 5.66", "C 5.03 5.81 5.66", "C 3.77 7.99 5.66", "C -3.77 7.99 5.66", "C 2.51 5.81 5.66", "C -2.51 5.81 5.66", "C 0.00 1.45 5.65", "C 5.03 1.46 5.60", "C 5.03 4.35 5.17", "C 2.52 0.00 5.16", "C 7.55 0.00 5.16", "C 2.52 4.35 5.16", "C 7.54 4.35 5.16", "C 5.03 0.00 5.16", "C 1.26 6.54 5.16", "C -1.26 6.54 5.16", "C 0.00 4.36 5.15", "C 1.26 2.18 5.15", "C 8.80 2.18 5.15", "C 6.29 2.18 5.15", "C 3.77 2.18 5.15", "C 3.77 6.53 5.15", "C 6.29 6.53 5.15", "C 5.03 8.71 5.15"]}, "run_times": ["r²SCAN+rVV10 relaxation of the starting surface in our DFT code, with other functionals' single points (128 atoms): 671 s on 16 vCPUs (AMD EPYC 9755).", "r²SCAN+rVV10 relaxations of a gas in our DFT code, with other functionals' single points, 5 runs (1 to 5 atoms): 29 to 1,543 s each on 8 vCPUs (AMD EPYC).", "relaxations with the treatment undone, on the learned potential PET-MAD-S (1.6): 51 s on 16 vCPUs (AMD EPYC 9755).", "r²SCAN+rVV10 relaxations of the surfaces that products leave behind, in our DFT code, with other functionals' single points, 2 runs (126 to 127 atoms): 3,069 to 4,022 s each on 16 vCPUs (Intel Xeon, Intel Xeon 6975P-C).", "HSE06 single points in our DFT code, from r²SCAN+rVV10's states, 2 runs (128 to 129 atoms): 67 to 185 s each on one H100.", "a look for atoms to remove, on the learned potential PET-MAD-S (1.6): 130 s on 16 vCPUs (AMD EPYC 9755).", "basin hopping on the learned potentials PET-MAD-XS and PET-MAD-S (1.6), 4 runs (132 atoms): 1,269 to 2,109 s each on 16 vCPUs (AMD EPYC, Intel Xeon).", "random changes to structures, with no calculation: 18 s on 4 vCPUs (AMD EPYC).", "relaxations with a learned potential, and not DFT, 3 runs (132 atoms): 1 to 38 s each on one shared H100.", "r²SCAN+rVV10 relaxations of a coverage's candidates in our DFT code, with other functionals' single points, 2 runs (132 atoms): 1,151 to 1,305 s each on 16 vCPUs (AMD EPYC 9755, Intel Xeon 6975P-C)."]}